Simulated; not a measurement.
{"step": "SiCl2* → SiCl* + Cl*", "covered_by": "Si*, 18 in the cell, or 16.1 a nm²", "face": "CoSi₂(111)", "about": "Part of a network of reactions for the thermal atomic layer deposition of CoSi2 on itself. The slab was cut from the crystal at rev-vdW-DF2's lattice (a = 5.349 Å), and is 10.7 Å thick, with its lowest 50% of atoms held and Si outermost. In rev-vdW-DF2 it had the lowest surface energy of 18 endings of 9 low-index faces that aren't polar, each in its smallest cell, at chemical potentials midway between those of the film's equilibria with its two neighbouring solids. In rev-vdW-DF2's tests of this slab with Cl, CO and an adatom, a finer k-mesh than the energies' moved an energy of adsorption by up to 0.02 eV (1.6%), a wider cell (where the site was the same) by 0.01 eV (1.2%), and more held layers by 0.09 eV (7.5%), where the percentages are of those energies' mean size.", "method": "Plane-wave PAW DFT in our DFT code. rev-vdW-DF2 made the structures and vibrations, from starts that learned potentials proposed, and r²SCAN+rVV10, optB88-vdW and RPBE are single points on those structures. optB88-vdW is close kin to rev-vdW-DF2, so their agreement shows little. RPBE has no dispersion, so it binds large fragments too weakly, to the slab and to each other. A star marks what is adsorbed. Energies are electronic, with no zero-point energy unless they say so. PET-MAD ran with D3 dispersion. The slab is Co36Si72, with its lowest 54 atoms held, in a cell of 1.12 nm² by 30 Å, with a dipole correction. Its k-mesh is 2×2 shifted for structures and 3×3 shifted for energies, which are extrapolated from a Gaussian smearing of 0.2 eV. Each energy had a search for lower electronic states. rev-vdW-DF2's also tested for a magnet, and the other methods have spin only where it found one. In a bond or a structure the slab's atoms are marked (s) and the layer's (l), and z is from the slab's highest atom under the layer alone. Atoms count as bonded within 1.22 times the sum of their covalent radii plus 0.1 Å, and hollows of different stacking aren't told apart. Wavenumbers are with the slab held still, so by the reduced mass the stretch of a bond to one of its atoms is too low, by up to about half where that atom is much the lighter. The layer is held still too, so the stretch of a heavy atom's bond to one of its light atoms can be several times too low. The layer serves as the surface. Its atoms stay near their places in the lowest arrangement found in which all touch the slab, and none of the slab's moves by over about 1.8 Å. Each energy is taken against that layer alone. Whatever the equation names is added to the whole layer. Whether such a layer would form, or last at a process's temperature, isn't tested here. Each reactant and product is at its lowest found, in a cell of its own with the whole layer.", "the_layer_alone_in_rev-vdW-DF2": {"copies_by_their_bonds": {"Si to 1 Si": 9, "Si to 1 Co and 3 Si": 9}, "contacts_of_bonding_length_between_copies": {"Si–Si": 27}}, "search": "The learned potential PET-MAD began 18 scans and 40 guesses with the bonds half made, and refined the lowest. DFT tried 2 of its lowest paths, and a lower one may exist. Moves between sites are taken to be faster than the step.", "known_errors": ["Against 15 barriers of small molecules on Ru, Rh, Ir and NiAl, derived from measurements (three are those of functionals that match molecular beams, one of them RPBE), the mean absolute error was 0.41 eV (46% of the mean size) in rev-vdW-DF2, 0.50 (55%) in r²SCAN+rVV10, 0.35 (39%) in optB88-vdW and 0.16 (18%) in RPBE. On average rev-vdW-DF2 put the 7 from the gas 0.56 eV (77%) too low, the 5 splittings on the surface 0.29 eV (31%) too low and the 3 recombinations 0.28 eV (22%) too high. In rev-vdW-DF2, 29 differences between them of over 0.2 eV (0.87 on average) were 58% off, and 86% had the right sign. So rev-vdW-DF2 missed our pass mark (0.2 eV and 25%, with differences under 50% off and 85% right in sign). RPBE met it. Trends between faces are barely tested. No measured case had a halogen, a precursor or a large ligand, or was on Mo or a silicide.", "That check is of clean faces. Among spectators only two values were checked, water's binding among O on Ru and CO's barrier to burning among O on Rh (with 0.44 of a layer, against the measured 0.5), and the mean absolute error was 0.18 eV (20% of the mean size) in rev-vdW-DF2, 0.33 (37%) in r²SCAN+rVV10, 0.18 (21%) in optB88-vdW and 0.27 (30%) in RPBE. These are too few for a pass.", "A lower arrangement may exist. A fragment that is no step's reactant has seldom had such a start.", "Of 161 random states and tops on covered faces, a search twice as long from another seed found one lower by over 0.1 eV for 29 (18%), by 1.12 eV at most, and only a higher one for 25. It found one for 1 of the 2 that had none.", "In 14 random cases with no spin in the narrower cells, VASP's r²SCAN+rVV10 gave the saddles' heights over their two ends within 0.008 eV of this program's on average (1.0% of their mean size), and 0.04 eV at worst."], "outcome": "The top is a saddle that was converged on DFT's forces, with a negative curvature along its mode. DFT relaxations from its two sides gave the structures before and after it. Those could stop at 0.05 eV/Å, so either may be a shelf and no true minimum.", "top_above_the_reactants_eV": {"covered": {"rev-vdW-DF2": 0.53, "r²SCAN+rVV10": 0.56, "optB88-vdW": 0.56, "RPBE": 0.6, "range": "0.07 eV, 12% of their mean size (0.03 eV without RPBE)"}, "clean": {"rev-vdW-DF2": 0.71, "r²SCAN+rVV10": 0.8, "optB88-vdW": 0.73, "RPBE": 0.77}}, "top_above_the_free_molecule_eV": {"covered": {"rev-vdW-DF2": -1.17, "r²SCAN+rVV10": -1.56, "optB88-vdW": -1.13, "RPBE": -0.51, "range": "1.05 eV, 96% of their mean size (0.43 eV without RPBE)", "signs": "agree"}, "clean": {"rev-vdW-DF2": -1.54, "r²SCAN+rVV10": -1.95, "optB88-vdW": -1.46, "RPBE": -0.83}}, "top_above_the_products_eV": {"covered": {"rev-vdW-DF2": 0.73, "r²SCAN+rVV10": 0.92, "optB88-vdW": 0.74, "RPBE": 0.89, "range": "0.19 eV, 23% of their mean size (0.19 eV without RPBE)"}, "clean": {"rev-vdW-DF2": 0.68, "r²SCAN+rVV10": 1.02, "optB88-vdW": 0.53, "RPBE": 0.82}}, "reaction_energy_eV": {"covered": {"rev-vdW-DF2": -0.2, "r²SCAN+rVV10": -0.36, "optB88-vdW": -0.18, "RPBE": -0.29, "range": "0.18 eV, 70% of their mean size (0.18 eV without RPBE)", "signs": "agree"}, "clean": {"rev-vdW-DF2": 0.04, "r²SCAN+rVV10": -0.22, "optB88-vdW": 0.2, "RPBE": -0.05}}, "rise_of_the_top_from_the_clean_face_eV": {"rev-vdW-DF2": 0.37, "r²SCAN+rVV10": 0.38, "optB88-vdW": 0.32, "RPBE": 0.32, "range": "0.06 eV, 17% of their mean size (0.06 eV without RPBE)", "signs": "agree"}, "rates": {"about": "By transition-state theory, at kT/h over the highest in free energy of the top and the two sides, with no tunnelling, diffusion or count of equivalent paths. Where two fragments meet, a constant is per site, and is to be multiplied by both coverages. The adsorbate's atoms vibrate harmonically on a rigid slab, with imaginary modes and those under 50 cm⁻¹ raised to that, which understates the entropy of what is loosely bound. They leave out the layer's own vibrations and the entropy of its arrangements.", "°C": [200, 300, 400], "forward": {"rev-vdW-DF2_zero_point_change_to_the_top_eV": -0.02, "rev-vdW-DF2_prefactor_over_the_top_at_300_°C_per_s": "4.1e+12", "log10_rate_constant_per_s": {"rev-vdW-DF2": [7.1, 8.1, 8.8], "r²SCAN+rVV10": [6.9, 7.9, 8.6], "optB88-vdW": [6.9, 7.9, 8.6], "RPBE": [6.4, 7.5, 8.3], "range": [0.7, 0.6, 0.5], "range_without_RPBE": [0.2, 0.2, 0.2]}}, "backward": {"rev-vdW-DF2_zero_point_change_to_the_top_eV": -0.01, "rev-vdW-DF2_prefactor_over_the_top_at_300_°C_per_s": "3.6e+12", "log10_rate_constant_per_s": {"rev-vdW-DF2": [4.9, 6.2, 7.2], "r²SCAN+rVV10": [2.9, 4.6, 5.8], "optB88-vdW": [4.9, 6.2, 7.2], "RPBE": [3.2, 4.9, 6.0], "range": [2.0, 1.6, 1.4], "range_without_RPBE": [2.0, 1.6, 1.4]}}, "from_the_gas": {"about": "Of an ideal gas that is trapped at every collision, and then either leaves or takes this step, on 15 sites a nm².", "collisions_per_site_and_s_at_10_Pa": [8100.0, 7400.0, 6800.0], "log10_chance_per_collision": {"rev-vdW-DF2": [0.0, 0.0, 0.0], "r²SCAN+rVV10": [0.0, 0.0, 0.0], "optB88-vdW": [0.0, 0.0, 0.0], "RPBE": [-0.1, -0.5, -0.9], "range": [0.1, 0.5, 0.9], "range_without_RPBE": [0.0, 0.0, 0.0]}}}, "in_rev-vdW-DF2": {"apart": {"SiCl2*": "Si to 2 Si", "Cl*": "Cl to 1 Si", "SiCl*": "Si to 4 Si"}, "along_the_path": {"before": {"eV_against_the_top_on_the_structures_mesh": -0.52, "parting_Cl1–Si2_Å": 2.08, "bonded": "Si to 2 Si"}, "top": {"eV_against_the_top_on_the_structures_mesh": 0.0, "parting_Cl1–Si2_Å": 2.58, "bonded": "Cl to 1 Si; Si to 2 Si"}, "after": {"eV_against_the_top_on_the_structures_mesh": -0.62, "parting_Cl1–Si2_Å": 4.17, "bonded": "Cl to 1 Si; Si to 3 Si"}}, "at_the_top": {"bonds_to_the_slab_Å": {"Cl1–Si(l)": [2.27], "Si2–Si(l)": [2.4, 2.4]}, "own_bonds_Å": {"Cl1–Si2": 2.58, "Si2–Cl3": 2.07}, "bader_charge_e": -0.46, "bader_charges_e": {"Cl1": -0.65, "Si2": 0.9, "Cl3": -0.71}, "work_function_eV": {"the_layer_alone": 5.13, "with_it": 4.87}, "wavenumbers_cm-1": "122i 55 60 82 116 154 240 301 524", "structure_Å": "Cl1 0.00 0.00 4.52; Si2 0.00 -2.54 4.05; Cl3 0.01 -3.02 6.06; Si(l) -0.01 0.84 2.42; Si(l) -1.85 -2.42 2.52; Si(l) 1.84 -2.41 2.52"}}, "run_times": ["a search for a fragment's layers with the learned potential PET-MAD (134 atoms): 4,875 s on 16 vCPUs (AMD EPYC).", "anneals by molecular dynamics, and relaxations with a learned potential, and not DFT (126 atoms): 145 s on one shared H100.", "relaxations with a learned potential, and not DFT (126 atoms): 2 s on one shared H100.", "rev-vdW-DF2 relaxation of a slab in our DFT code, 3 runs (126 atoms): 55 to 87 s each on 16 vCPUs (AMD EPYC).", "rev-vdW-DF2 single point on a slab in our DFT code, with a search for lower electronic states, 4 runs (126 to 129 atoms): 33 to 498 s each on 16 vCPUs (AMD EPYC).", "a search for a fragment's poses with the learned potential PET-MAD (129 atoms): 636 s on 16 vCPUs (Intel Xeon).", "a search for a step's saddles with the learned potential PET-MAD (129 atoms): 1,137 s on 16 vCPUs (Intel Xeon).", "rev-vdW-DF2 search for a saddle and its ends in our DFT code, with the learned potential PET-MAD choosing the steps (129 atoms): 847 s on 16 vCPUs (AMD EPYC).", "r²SCAN+rVV10 single point on a slab in our DFT code, with a search for lower electronic states, 2 runs (126 to 129 atoms): 202 to 220 s each on 16 vCPUs (AMD EPYC).", "optB88-vdW single point on a slab in our DFT code, with a search for lower electronic states, 2 runs (126 to 129 atoms): 64 to 115 s each on 16 vCPUs (AMD EPYC, Intel Xeon).", "RPBE single point on a slab in our DFT code, with a search for lower electronic states, 2 runs (126 to 129 atoms): 60 to 106 s each on 16 vCPUs (AMD EPYC, Intel Xeon).", "rev-vdW-DF2 force constants of an adsorbate by finite differences in our DFT code (129 atoms): 387 s on 16 vCPUs (Intel Xeon)."]}